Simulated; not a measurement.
{"formula": "CaC4O4", "space_group": "I4_1/amd", "property": "Seebeck coefficient against doping and temperature", "of": {"carriers": "holes"}, "method": {"name": "Boltzmann equation at a constant relaxation time, on HSE06's bands with spin–orbit coupling, as our own script fitted them to its levels and r²SCAN's", "program": "The DFT code and BoltzTraP2 26.3.1", "known_error": "In our only tests with gaps over 1 eV in r²SCAN, on three oxides and TiCoSb, whose gaps reach 2.2 eV, it fell short of all 14 measured coefficients, typically by a third."}, "notes": ["BoltzTraP2 interpolated the bands from 56 k-points that symmetry leaves distinct, and misses further points near the edges by about 2 meV.", "Each mass is that of one parabolic band with as many holes and the same conductivity or Seebeck coefficient.", "The values without an axis are for grains of all orientations side by side.", "While one sign of carrier conducts, the coefficient depends on how the relaxation time changes with energy, and not on its length. The second set of values has scattering in proportion to the density of states, which in doped crystals missed measurements by more, nearly always falling short, and sometimes had the wrong sign.", "Doping only moves the Fermi level in the static crystal's bands, which is crude at 10²¹ per cm³. Phonon drag and polarons are left out, and whether the crystal can be so doped or so heated isn't calculated.", "The remaining notes are on the crystal's structure and ground state.", "The gap in r²SCAN is typically 20 to 30% too narrow, by our tests."], "caution": "Some of these results are doubtful; see the notes after them.", "structure": {"origin_choice": 2, "cell": {"a": 6.9, "c": 10.211}, "sites": [["Ca", "4a", 0, 0.75, 0.125], ["C", "8e", 0, 0.25, 0.1749], ["C", "8e", 0, 0.25, 0.3159], ["O", "16h", 0, 0.0901, 0.1162]], "relaxed_in": "r²SCAN", "starting_structure": "a calculated one from the Materials Project"}, "values": {"net_doping_per_cm3": [1e+18, 1e+19, 1e+20, 1e+21], "seebeck_coefficient_microvolt_per_K": {"300 K": [783, 585, 386, 189], "600 K": [828, 629, 431, 231], "900 K": [851, 652, 454, 254]}, "seebeck_coefficient_with_scattering_by_density_of_states_microvolt_per_K": {"300 K": [753, 554, 357, 165], "600 K": [812, 614, 416, 217], "900 K": [840, 642, 444, 244]}, "seebeck_coefficient_by_axis_microvolt_per_K": {"a": {"300 K": [791, 593, 395, 198], "600 K": [832, 633, 434, 234], "900 K": [850, 651, 453, 252]}, "c": {"300 K": [761, 562, 363, 162], "600 K": [815, 617, 418, 220], "900 K": [855, 656, 458, 260]}}, "conductivity_over_relaxation_time_1e18_per_ohm_m_s": {"300 K": [0.0053, 0.053, 0.53, 4.9], "600 K": [0.0034, 0.034, 0.34, 3.2], "900 K": [0.0023, 0.023, 0.23, 2.2]}, "conductivity_over_relaxation_time_by_axis_1e18_per_ohm_m_s": {"a": {"300 K": [0.0058, 0.058, 0.58, 5.5], "600 K": [0.0039, 0.039, 0.39, 3.7], "900 K": [0.0027, 0.027, 0.27, 2.5]}, "c": {"300 K": [0.0043, 0.043, 0.43, 3.8], "600 K": [0.0023, 0.023, 0.23, 2.1], "900 K": [0.0016, 0.016, 0.15, 1.5]}}, "fermi_level_below_the_valence_band_top_eV": {"300 K": [-0.18, -0.12, -0.06, 0.0], "600 K": [-0.42, -0.3, -0.18, -0.05], "900 K": [-0.67, -0.49, -0.31, -0.13]}, "conductivity_mass_in_electron_masses": {"300 K": [5.3, 5.3, 5.3, 5.7], "600 K": [8.3, 8.3, 8.3, 8.9], "900 K": [12, 12, 12, 13]}, "seebeck_mass_in_electron_masses": {"300 K": [9.4, 9.4, 9.4, 8.7], "600 K": [6.7, 6.7, 6.6, 6.2], "900 K": [5.3, 5.3, 5.3, 5.0]}, "highest_power_factor_over_relaxation_time_1e10_W_per_m_K2_s": {"300 K": 18, "600 K": 17, "900 K": 14}, "doping_at_that_power_factor_per_cm3": {"300 K": 1e+21, "600 K": 1e+21, "900 K": 1e+21}, "seebeck_coefficient_at_that_power_factor_microvolt_per_K": {"300 K": 189, "600 K": 231, "900 K": 254}, "gap_of_these_bands_eV": 5.43}, "ground_state": {"method": "r²SCAN", "program": "dft", "energy_above_hull_meV_per_atom": 352, "magnetic_order": "none"}, "notes_on_the_results": {"notes": ["The holes are so heavy that they may hop rather than move in bands, which the calculation assumes.", "The bands are r²SCAN's, corrected by a fit to HSE06's own levels at 42 k-points. Near the edges the fit misses a point that is left out of it by about 5 meV, on average.", "The bands have a gap of 5.43 eV, against a gap of 4.29 eV in r²SCAN with spin–orbit coupling.", "Within 0.3 eV of their top, the valence bands have maxima at Γ (one valley), at Γ (one valley, 0.02 eV lower), at the zone-boundary point k = (0, 0, 1) (one valley, 0.06 eV lower), at Γ (one valley, shared by 2 bands, 0.19 eV lower) and further off at other points. Here k is in the reciprocal axes of the conventional cell. Valleys with a barrier of under 15 meV between them count as one.", "The highest power factor is sought among the dopings of 10¹⁷ to 10²¹ per cm³ that give the coefficient the carriers' own sign, and leave the Fermi level within 0.5 eV of the gap. At 300, 600 and 900 K it is still rising at one of those limits."]}, "run_times": {"this_property": ["r²SCAN+SOC single point with band energies, 4 runs (18 atoms, 75 k-points): from 9 s (bands at 5 k-points) to 25 s (bands at 66 k-points) on 16 vCPUs (AMD EPYC), summing to 58 s.", "Gaussian-process model of a hybrid's correction to the bands, 3 runs: 1 to 2 s each on 4 vCPUs (Intel Xeon), summing to 4 s.", "HSE06+SOC single point with band energies, 2 runs (18 atoms, 16 k-points, light settings): 81 s (bands at 16 k-points) and 1.7 min (bands at 21 k-points) on 16 vCPUs (AMD EPYC).", "BoltzTraP2, band interpolation and Boltzmann transport (18 atoms, 16 bands, 56 irreducible k-points): 6 s on 4 vCPUs (Intel Xeon).", "BoltzTraP2, band interpolation and search for valleys (18 atoms, 16 bands, 56 irreducible k-points): 2 s on 4 vCPUs (Intel Xeon).", "Together these used 65 vCPU-minutes."]}}